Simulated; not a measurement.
{"formula": "Pd4PtAg3", "space_group": "C2/m", "property": "electric field gradients and quadrupole couplings", "method": {"name": "r²SCAN", "program": "our DFT code", "known_error": "These runs use's own PAW data, which differ from the ground state's."}, "notes": ["The gradients are for atoms at rest. Vzz is the tensor's principal value of largest size. A coupling is the size of eQVzz/h, for the isotope's tabulated quadrupole moment Q (Stone, IAEA, INDC(NDS)-0833, 2021). A site's number counts its element's sites in the structure's order.", "Spin–orbit coupling is left out, which can move the gradients at and beside Pt. In our tests it moved some heavy elements' by next to nothing, and Bi's in Bi₂Se₃ by over half.", "We haven't compared a gradient at Pt with measurement, so the known error doesn't cover it."], "caution": "Some of these results are doubtful; see the notes after them.", "values": {"sites": {"Pd1": {"Vzz_1e21_V_per_m2": 1.02, "asymmetry": 0.79, "isotope": "105Pd", "quadrupole_coupling_size_MHz": 16.3, "highest_NQR_line_MHz": 4.47}, "Pd2": {"Vzz_1e21_V_per_m2": -1.8, "asymmetry": 0.39, "isotope": "105Pd", "quadrupole_coupling_size_MHz": 28.7, "highest_NQR_line_MHz": 8.37}, "Pt": {"Vzz_1e21_V_per_m2": -3.25, "asymmetry": 0.97, "Vzz_axis": "at 49° to its shortest bond (to Pd)"}, "Ag1": {"Vzz_1e21_V_per_m2": 3.43, "asymmetry": 0.39}, "Ag2": {"Vzz_1e21_V_per_m2": 2.16, "asymmetry": 0.2}}}, "structure": {"cell": {"a": 9.733, "b": 5.615, "c": 4.903, "beta": 109.94}, "sites": [["Pd", "4e", 0.25, 0.25, 0], ["Pd", "4i", 0.2468, 0, 0.4907], ["Pt", "2a", 0, 0, 0], ["Ag", "2b", 0, 0.5, 0], ["Ag", "4h", 0, 0.2498, 0.5]], "relaxed_in": "r²SCAN", "starting_structure": "a calculated one from the Alexandria database"}, "ground_state": {"method": "r²SCAN", "program": "our DFT code", "energy_above_hull_meV_per_atom": 31, "magnetic_order": "none"}, "notes_on_the_results": {"notes": ["At Pt, a coarser mesh of k-points changes the gradient by 16%.", "By Löwdin's projections in our DFT code, Pt's d orbitals hold 9.17 electrons, and dxy + dx²−y² − (dxz + dyz)/2 − dz² is −0.09, with z along the axis of Vzz. These counts move charge from anions to cations, so they compare only between sites with like neighbours, and to about 0.03 electron. A positive imbalance makes Vzz more positive, but uneven p orbitals, which aren't counted, often outweigh it.", "The gradient at Pd1, Pd2 and Pt is what is left of large parts that cancel. In our repeats of gradients over 0.3 × 10²¹ V/m² that passed our other checks, our DFT code's and VASP's sizes differed by over a quarter at 3 of 36 sites of Pd.", "At Pd1, Pd2, Ag1 and Ag2, a coarser mesh of k-points may change the gradient by up to a quarter, or by 0.04 × 10²¹ V/m² where it is small.", "Where the asymmetry is near 1, Vzz's sign and axis say little."]}, "run_times": {"this_property": ["Our DFT code, r²SCAN single point with electric field gradients (8 atoms, 3,456 k-points): 76 s on 16 vCPUs (Intel Xeon).", "Our DFT code, r²SCAN single point with electric field gradients on a coarser k-mesh as a check (8 atoms, 1,584 k-points): 2.4 min on 4 vCPUs (Intel Xeon).", "Our DFT code, r²SCAN single point (8 atoms, 750 k-points): 18 s on 16 vCPUs (AMD EPYC).", "Together these used 35 vCPU-minutes."]}}